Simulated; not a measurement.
{"step": "Si–Si + H₂O → Si–OH + H–Si", "site": "a vacancy of O", "place": "8.0 Å into the amorphous SiO₂ from interface 1, monolayer MoS₂ under amorphous SiO₂", "stack": "amorphous SiO₂ on monolayer MoS₂", "series": ["the reactions of one O vacancy (at O97, a vacancy of O) in a stack of amorphous SiO₂ on monolayer MoS₂, by the reagent", "the step Si–Si + H₂O → Si–OH + H–Si, at the O vacancy of amorphous SiO₂ in a stack of amorphous SiO₂ on monolayer MoS₂, by its depth at interface 1, monolayer MoS₂ under amorphous SiO₂"], "model": "The clean cell has 183 atoms and is 12.7 × 11.0 Å in the plane. It repeats 6 Å of monolayer MoS₂ and 16 Å of amorphous SiO₂, with no vacuum. The periodic stack alternates unstrained monolayer MoS₂ with amorphous SiO₂, whose outermost O atoms are 14 Å apart, across van der Waals gaps. The oxide's faces have 2.9 hydroxyl groups per nm². The oxide was melted and quenched alone, between flat walls, on the learned potential NEP89, and then annealed on the learned potential PET-MAD, while a restraint kept the film from polarising along the normal. This one was chosen from 8 that r²SCAN+rVV10 relaxed, by their energies, gaps, built-in fields and odd coordinations. r²SCAN+rVV10 aged it by keeping whichever of 84 local disturbances lowered it, and relaxed its atoms and its period. It is one model of many possible local structures.", "method": "Plane-wave PAW DFT in our DFT code, with waves that fade out about a cutoff of 510 eV and end at 561, the one k-point (¼, ¼, ¼) and 0.01 eV of Gaussian smearing. A model of springs sketched routes for this step, with its possible partners and the sides from which they meet. A learned potential followed those, and proposed 4 routes. The meta-GGA r²SCAN took a single point at each one's top, and relaxed the ends of each, with all atoms free in a fixed lattice. It ran a climbing-image nudged elastic band of five inner images on 3 of them, and the one with about the lowest top is given, with a preference for the named bonds and for low ends. The screened hybrid HSE06 then relaxed that route's ends and band again. The values in the double range-separated hybrid HISS are single points on HSE06's structures. The values in the GGA RPBE are single points on r²SCAN's structures. In this stack r²SCAN has rVV10 and HSE06 has D3(BJ), and the others have no dispersion. The periodic images of each stage's fitted dipole are removed by this study's own model of layered dielectrics. In the model that corrects for periodic images, the sheet has its bulk crystal's permittivities over one layer's spacing, and a further 0.6 Å of vacuum, with smoothed edges, parts it from the insulator on each side. That width was fitted to the far atoms' potentials in 58 charged states of such stacks with glasses, and in five with h-BN. Every functional's start, top and end were solved with a search for lower electronic states. This is one step at one site of one model, and another mechanism can be lower. The energies have no vibrations, tunnelling or temperature.", "known_errors": "Against 10 measured activation energies of H₂'s reaction with dangling bonds and of the H's loss, with zero-point terms, HSE06 was 0.35 eV off on average (16% of their size). That missed our marks, but beat predicting no change between like cases. The others' mean misses were: HISS 0.36 eV (17%), r²SCAN 0.39 eV (18%). At the Si and Ge of a channel, its barriers counted from H₂ in the gas were on average 0.33 eV too low (21%), and its energies to free an H atom 0.48 eV too high (18%). Some of the measured barriers count from H₂ dissolved in the oxide, which could move that first error by 0.1 eV (6%) either way. Those are all in Si, SiGe, SiC or SiO₂, and no other material's, passivant's or step's energy was checked. In 162 cases drawn at random, a wider search from another seed found a top over 0.1 eV lower in r²SCAN for 11, by up to 1.05 eV (65% of its barrier). In 124 cases, VASP's r²SCAN barrier on the same structures differed by 0.01 eV on average (0.9%). A site alone was relaxed once from the clean stack's structure, with no search for lower forms. ", "notes": ["In HSE06 and r²SCAN an atom over 5 Å away moves by over 0.4 Å between the ends, so the energies may include a change in the stack itself."], "conventions": "The reaction energy is the end's less the start's. Each is this route's own local minimum, with the reactants or the products side by side, and their lowest form can lie well under it. Atoms keep their numbers in the clean stack, but for added ones and the site's own H, which follow those, and z runs across the layers. Each near atom is given in one periodic image, so a bond may cross the cell's edge. An IAO charge is an atom's charge in our DFT code's intrinsic atomic orbitals.", "bonds_in_HSE06": {"broken": ["Si55–Si73", "O184–H186"], "formed": ["Si55–O184", "Si73–H186"]}, "barrier_eV": {"HSE06": 0.92, "HISS": 1.0, "r²SCAN": 0.9, "RPBE": 0.48}, "reverse_barrier_eV": {"HSE06": 2.96, "HISS": 3.32, "r²SCAN": 2.99, "RPBE": 2.83}, "reaction_energy_eV": {"HSE06": -2.04, "HISS": -2.31, "r²SCAN": -2.09, "RPBE": -2.34}, "eV over the neutral site alone and H₂O in the gas": {"start": {"HSE06": 0.07, "HISS": 0.3, "r²SCAN": -0.06, "RPBE": 0.82}, "top": {"HSE06": 0.99, "HISS": 1.3, "r²SCAN": 0.85, "RPBE": 1.3}, "end": {"HSE06": -1.97, "HISS": -2.02, "r²SCAN": -2.14, "RPBE": -1.52}}, "agreement_of_the_functionals": {"spread_of_the_barrier": "0.52 eV, or 57% of HSE06's barrier", "all_give_the_reaction_energy_one_sign": true}, "paths": {"HSE06": {"distance_along_it_angstrom": [0.0, 1.5, 3.09, 4.9, 6.77, 9.48, 9.69], "uncorrected_energy_eV": [0.0, 0.05, 0.13, 0.16, 0.92, -2.03, -2.04], "lengths_angstrom": {"Si55–Si73": [2.43, 2.41, 2.42, 2.52, 3.07, 3.88, 3.89], "Si55–O184": [3.29, 2.99, 2.5, 2.07, 1.83, 1.61, 1.61], "Si73–H186": [3.33, 3.12, 3.31, 3.18, 2.22, 1.44, 1.44], "O184–H186": [0.96, 0.96, 0.96, 0.97, 1.01, 2.26, 2.26]}}, "r²SCAN": {"distance_along_it_angstrom": [0.0, 1.48, 3.14, 4.71, 6.56, 8.12, 9.78], "uncorrected_energy_eV": [0.0, 0.07, 0.16, 0.19, 0.9, -1.75, -2.09], "lengths_angstrom": {"Si55–Si73": [2.43, 2.42, 2.44, 2.54, 3.08, 3.66, 3.88], "Si55–O184": [3.3, 2.9, 2.47, 2.09, 1.84, 1.62, 1.61], "Si73–H186": [3.33, 3.24, 3.37, 3.2, 2.24, 1.44, 1.44], "O184–H186": [0.96, 0.96, 0.97, 0.97, 1.02, 2.05, 2.28]}}}, "hydrogen's_vibrations_in_r²SCAN": {"moving_atoms_with_all_others_held": ["H186"], "harmonic_modes_per_cm": {"start": [496, 1155, 3667], "top": [503, 1223, 2695], "end": [792, 959, 2453]}, "note": "The top's unstable mode needs atoms that are held here, so it isn't among these, and the top's zero-point term keeps a mode too many.", "zero_point_energy_to_add_eV": {"barrier": {"H": -0.056, "D": -0.039}, "reverse_barrier": {"H": 0.014, "D": 0.01}, "reaction_energy": {"H": -0.069, "D": -0.049}}}, "rates": {"about": "Estimates as (kT/h) exp(−barrier/kT), with any zero-point term above, and with no entropy or tunnelling. They are for atoms that already lie as at that end, so the supply of a reactant isn't in them. A barrier under 0.15 eV has none, nor has a path with no top between its ends, or an end that is held or that lies over a dip. The isotope ratio is from the harmonic partition functions of the modes above. An error of 0.1 eV is a factor of 18 at 125 °C, and of 6 at 400 °C.", "forward at 125 °C": {"log10_per_second": {"HSE06": 2.0, "HISS": 1.0, "r²SCAN": 2.2, "RPBE": 7.6}, "spread_in_decades": 6.6, "rate_over_that_with_D_for_every_moving_H": 1.6}, "forward at 400 °C": {"log10_per_second": {"HSE06": 6.7, "HISS": 6.1, "r²SCAN": 6.8, "RPBE": 10.0}, "spread_in_decades": 3.9, "rate_over_that_with_D_for_every_moving_H": 1.3}, "reverse at 125 °C": {"log10_per_second": {"HSE06": -24.7, "HISS": -29.3, "r²SCAN": -25.1, "RPBE": -23.1}, "spread_in_decades": 6.2, "rate_over_that_with_D_for_every_moving_H": 0.9}, "reverse at 400 °C": {"log10_per_second": {"HSE06": -9.1, "HISS": -11.8, "r²SCAN": -9.3, "RPBE": -8.1}, "spread_in_decades": 3.7, "rate_over_that_with_D_for_every_moving_H": 0.9}}, "electrons_in_HSE06": {"gap of monolayer MoS₂, eV": 2.12, "start": {"iao_charges": {"O184": -0.77, "H185": 0.38, "H186": 0.38, "Si73": 1.38, "Si55": 1.38}, "localised orbitals over the valence edge of monolayer MoS₂": [{"eV": -2.4, "spin": "both", "filling": 1.0, "largest_shares": {"O184": 0.4, "O142": 0.07}}, {"eV": -1.9, "spin": "both", "filling": 1.0, "largest_shares": {"O184": 0.19, "Si55": 0.18, "Si73": 0.16, "O146": 0.11}}]}, "top": {"iao_charges": {"O184": -0.68, "H185": 0.4, "H186": 0.34, "Si73": 1.05, "Si55": 1.68}, "localised orbitals over the valence edge of monolayer MoS₂": [{"eV": 0.04, "spin": "both", "filling": 1.0, "largest_shares": {"Si73": 0.34, "H186": 0.18, "O146": 0.08, "O142": 0.08}}]}, "end": {"iao_charges": {"O184": -0.85, "H185": 0.4, "H186": -0.18, "Si73": 1.57, "Si55": 1.83}, "localised orbitals over the valence edge of monolayer MoS₂": [{"eV": -2.42, "spin": "both", "filling": 1.0, "largest_shares": {"O184": 0.23, "H186": 0.21, "O146": 0.12, "O142": 0.05}}]}}, "ends_in_HSE06": {"start": [{"atom": "O184", "bonds_angstrom": {"H185": 0.958, "H186": 0.959}, "bond_angles_degrees": [104.2]}, {"atom": "H185", "bonds_angstrom": {"O184": 0.958}}, {"atom": "H186", "bonds_angstrom": {"O184": 0.959}}, {"atom": "Si73", "bonds_angstrom": {"O142": 1.625, "O90": 1.629, "O146": 1.651, "Si55": 2.427}, "bond_angles_degrees": [87.3, 100.7, 105.1, 110.9, 123.0, 126.7]}, {"atom": "Si55", "bonds_angstrom": {"O160": 1.62, "O109": 1.623, "O168": 1.647, "Si73": 2.427}, "bond_angles_degrees": [96.8, 105.7, 106.4, 106.9, 114.3, 124.8]}], "end": [{"atom": "O184", "bonds_angstrom": {"H185": 0.963, "Si55": 1.609}, "bond_angles_degrees": [120.7]}, {"atom": "H185", "bonds_angstrom": {"O184": 0.963}}, {"atom": "H186", "bonds_angstrom": {"Si73": 1.437}}, {"atom": "Si73", "bonds_angstrom": {"H186": 1.437, "O142": 1.611, "O90": 1.619, "O146": 1.626}, "bond_angles_degrees": [105.3, 107.7, 107.7, 110.7, 112.1, 113.2]}, {"atom": "Si55", "bonds_angstrom": {"O168": 1.591, "O184": 1.609, "O160": 1.609, "O109": 1.615}, "bond_angles_degrees": [103.4, 105.0, 108.5, 109.9, 113.2, 116.7]}]}, "near_atoms_in_HSE06_angstrom": {"start": {"H186": [-1.14, 0.55, -0.16], "O184": [-0.96, 0.25, -1.05], "H185": [-1.43, -0.58, -1.12], "Si55": [0.55, -0.45, 1.79], "Si73": [2.12, -0.07, -0.02], "O151": [-0.58, 2.8, -0.74], "O112": [-1.6, -2.37, -0.65], "O142": [1.91, 0.89, -1.31], "O134": [0.29, -2.07, -2.41], "O109": [-0.78, 0.48, 1.72], "O160": [0.04, -1.91, 2.28], "Si74": [-0.24, -3.03, -1.24], "O168": [1.49, 0.15, 3.0], "O161": [0.91, -3.24, -0.11], "O146": [3.1, 0.65, 1.1], "O130": [0.27, 1.71, -3.12], "Si68": [-1.0, 3.46, 0.65], "O90": [3.03, -1.26, -0.67], "O113": [-2.12, 2.59, 1.47], "Si59": [-0.6, 2.81, -2.36], "Si80": [1.69, 0.99, -2.92], "Si89": [-1.81, 1.42, 2.54], "O136": [-2.66, 0.13, -3.16], "O155": [-3.61, 1.62, -1.1], "Si54": [3.06, 0.42, 2.7], "Si78": [-3.16, -2.77, -0.47], "O144": [-3.58, -2.52, 1.06], "Si88": [-0.93, -2.53, 3.41], "Si51": [4.64, -1.23, -0.84], "O164": [-1.78, -1.4, 4.18], "O119": [5.19, 0.28, -1.02]}, "top, those over 0.1 Å from the start": {"H186": [0.0, 0.0, 0.0], "O184": [-0.79, -0.2, 0.59], "H185": [-1.17, -1.05, 0.22], "Si55": [0.21, -0.42, 2.11], "Si73": [2.21, -0.11, -0.2], "O151": [-0.64, 2.54, -0.67], "O112": [-1.45, -2.34, -0.65], "O142": [2.24, 1.0, -1.45], "O134": [0.51, -1.87, -2.25], "O109": [-0.53, 0.78, 2.89], "O160": [-0.41, -1.87, 2.49], "Si74": [-0.06, -2.96, -1.24], "O168": [1.64, -0.36, 2.85], "O161": [0.96, -3.27, -0.02], "O146": [3.25, 0.43, 0.99], "O130": [0.33, 1.68, -3.03], "Si68": [-0.99, 3.27, 0.72], "O90": [3.15, -1.27, -0.92], "O113": [-2.08, 2.42, 1.59], "Si80": [1.84, 1.09, -3.01], "Si89": [-1.94, 1.56, 2.95], "O136": [-2.48, 0.07, -2.98], "Si54": [3.15, 0.12, 2.56], "Si78": [-3.01, -2.82, -0.45], "O144": [-3.36, -2.55, 1.09], "Si88": [-1.16, -2.56, 3.75], "Si51": [4.76, -1.23, -0.97], "O164": [-1.9, -1.44, 4.64], "O119": [5.32, 0.28, -1.16]}, "end, those over 0.1 Å from the start": {"H186": [1.23, -0.82, -0.06], "O184": [-0.57, 0.0, 1.02], "H185": [-0.88, -0.72, 0.45], "Si55": [-0.02, -0.29, 2.5], "Si73": [2.45, -0.19, -0.49], "O151": [-0.68, 2.55, -0.63], "O112": [-1.33, -2.2, -0.61], "O142": [2.22, 0.98, -1.57], "O134": [0.66, -1.8, -2.25], "O109": [-0.71, 0.84, 3.43], "O160": [-0.41, -1.79, 2.94], "Si74": [0.03, -2.86, -1.22], "O168": [1.53, -0.08, 2.74], "O161": [1.03, -3.25, 0.0], "O146": [3.2, 0.38, 0.83], "O130": [0.35, 1.82, -3.05], "Si68": [-0.99, 3.2, 0.82], "O90": [3.46, -1.24, -1.21], "O113": [-2.06, 2.35, 1.7], "Si59": [-0.62, 2.81, -2.23], "Si80": [1.82, 1.17, -3.12], "Si89": [-2.11, 1.6, 3.13], "O136": [-2.44, 0.06, -2.97], "Si54": [3.07, 0.19, 2.43], "Si78": [-2.85, -2.74, -0.37], "O144": [-3.25, -2.49, 1.16], "Si88": [-1.3, -2.55, 4.04], "Si51": [5.06, -1.24, -1.04], "O164": [-2.13, -1.47, 4.89], "O119": [5.61, 0.27, -1.16]}}, "other_routes_in_r²SCAN": ["Its top lies 0.15 eV over the given one's.", "Its top lies 0.21 eV over the given one's."], "run_times": ["r²SCAN relaxation in our DFT code (183 atoms): 63 s on 16 vCPUs (AMD EPYC).", "r²SCAN single point with a search for lower states in our DFT code, 5 runs (182 to 185 atoms): 199 to 804 s each on 16 vCPUs (AMD EPYC, Intel Xeon).", "sketches of the reaction's routes from a model of springs: 4 s on 2 vCPUs (AMD EPYC).", "searches for saddles and their ends with a learned potential, and not DFT (185 atoms): 83 s on one shared H100.", "r²SCAN single point in our DFT code, 4 runs (185 atoms): 32 to 47 s each on 16 vCPUs (AMD EPYC, AMD EPYC 9755, Intel Xeon).", "r²SCAN relaxation of a reaction's end in our DFT code, 9 runs (182 to 185 atoms): 109 to 564 s each on 16 vCPUs (AMD EPYC, Intel Xeon).", "r²SCAN elastic band in our DFT code, 3 runs (185 atoms): 1,278 to 1,552 s each on 16 vCPUs (AMD EPYC, Intel Xeon, Intel Xeon 6975P-C).", "HSE06 relaxation in our DFT code (183 atoms): 453 s on 16 vCPUs (AMD EPYC).", "HSE06 single point with a search for lower states in our DFT code, 5 runs (182 to 185 atoms): 909 to 1,627 s each on 16 vCPUs (AMD EPYC, Intel Xeon 6975P-C).", "HSE06 relaxation of a reaction's end in our DFT code, 3 runs (182 to 185 atoms): 293 to 730 s each on 16 vCPUs (AMD EPYC, Intel Xeon).", "HSE06 elastic band in our DFT code (185 atoms): 5,356 s on 16 vCPUs (Intel Xeon).", "HISS single point with a search for lower states in our DFT code, 5 runs (182 to 185 atoms): 1,029 to 3,859 s each on 16 vCPUs (AMD EPYC, Intel Xeon, Intel Xeon 6975P-C).", "RPBE single point with a search for lower states in our DFT code, 5 runs (182 to 185 atoms): 68 to 101 s each on 16 vCPUs (AMD EPYC 9R45, Intel Xeon, Intel Xeon 6975P-C).", "r²SCAN displacements of hydrogen in our DFT code, 3 runs (185 atoms): 105 to 216 s each on 16 vCPUs (AMD EPYC, Intel Xeon)."]}